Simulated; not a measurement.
{"formula": "Sc2SeS2", "space_group": "Immm", "property": "self-trapping of a carrier as a small polaron", "of": {"carrier": "electron"}, "method": {"name": "r²SCAN supercell at one k-point, searched from several distortions in PBEsol, with the carrier's self-interaction avoided by taking its energy from an orbital of the distorted, neutral cell and its forces from a run with a twentieth of it", "program": "VASP 6.6.1, with our DFT code for the permittivities", "known_error": "In 34 cases in oxides and halides, of which only three were free holes, it agreed with measurement on whether a carrier traps itself."}, "notes": ["A starting distortion around a single atom was calculated for Sc, and for no other element.", "The remaining notes are on the crystal's structure and ground state.", "The gap in r²SCAN is typically 20 to 30% too narrow, by our tests."], "structure": {"cell": {"a": 3.765, "b": 5.112, "c": 11.86}, "sites": [["Sc", "4i", 0, 0, 0.1631], ["Se", "2b", 0, 0.5, 0.5], ["S", "4j", 0.5, 0, 0.3098]], "relaxed_in": "r²SCAN", "starting_structure": "a calculated one, made by putting other elements into a structure from the Materials Project or the Crystallography Open Database and relaxing it with the learned potential PET-OMat"}, "values": {"trapping_energy_eV": 0.0}, "ground_state": {"method": "r²SCAN", "program": "our DFT code", "energy_above_hull_meV_per_atom": 13, "magnetic_order": "none"}, "notes_on_the_results": {"notes": ["The supercell has 50 atoms, and its images lie 10.9 Å apart. In that cell, at one mean-value k-point, away from Γ, VASP relaxed two starting distortions with PBEsol, in which none bound the electron, and then the likeliest of them with r²SCAN. In r²SCAN, at that k-point, the undistorted cell's lowest empty orbital is 88% on Sc and 8% on S, counting only what lies within spheres about the atoms, which would miss much of it if it is s-like.", "No self-trapped electron was found. From the likeliest starting structure it spread too far to count as localised in both functionals, even when the forces that it exerts on the atoms were artificially increased. So the trapping energy is given as 0. A large polaron, wider than the cell, isn't ruled out."]}, "run_times": {"this_property": ["Our DFT code, r²SCAN single point (5 atoms, 72 k-points): 5 s on 4 vCPUs (AMD EPYC).", "Our DFT code, r²SCAN DFPT Γ-point phonons, permittivity and Born charges with their ground state (5 atoms, 144 k-points, further k-points of its own for the field's response): 17 s on 16 vCPUs (AMD EPYC).", "pydefect, finite-size charge corrections: 3 s on 4 vCPUs (Intel Xeon)."]}}